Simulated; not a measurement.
{"formula": "La2AgSi3", "space_group": "Imm2", "property": "electric field gradients and quadrupole couplings", "method": {"name": "r²SCAN", "program": "dft", "known_error": "In our tests on 74 crystals, 83 quadrupole couplings of various elements lay typically 10% from the measured ones, and within 25% four times in five, though small ones can be far off."}, "notes": ["The gradients are for atoms at rest. Vzz is the tensor's principal value of largest size. A coupling is the size of eQVzz/h, for the isotope's tabulated quadrupole moment Q (Stone, IAEA, INDC(NDS)-0833, 2021). A site's number counts its element's sites in the structure's order."], "caution": "Some of these results are doubtful; see the notes after them.", "structure": {"cell": {"a": 4.197, "b": 4.427, "c": 14.549}, "sites": [["La", "2a", 0, 0, 0], ["La", "2b", 0, 0.5, 0.2622], ["Ag", "2a", 0, 0, 0.5916], ["Si", "2a", 0, 0, 0.4202], ["Si", "2b", 0, 0.5, 0.6751], ["Si", "2b", 0, 0.5, 0.8371]], "relaxed_in": "r²SCAN", "starting_structure": "a guess, made by putting other elements into another crystal's structure, and relaxing or resizing it with learned potentials"}, "values": {"sites": {"La1": {"Vzz_1e21_V_per_m2": 1.66, "asymmetry": 0.28, "Vzz_axis": "along b", "isotope": "139La", "quadrupole_coupling_size_MHz": 8.26, "highest_NQR_line_MHz": 1.76}, "La2": {"Vzz_1e21_V_per_m2": -0.12, "asymmetry": 0.37, "Vzz_axis": "along c", "isotope": "139La", "quadrupole_coupling_size_MHz": 0.615, "highest_NQR_line_MHz": 0.13}, "Ag": {"Vzz_1e21_V_per_m2": 11.7, "asymmetry": 0.16}, "Si1": {"Vzz_1e21_V_per_m2": 3.16, "asymmetry": 0.31}, "Si2": {"Vzz_1e21_V_per_m2": -2.37, "asymmetry": 0.95}, "Si3": {"Vzz_1e21_V_per_m2": -2.48, "asymmetry": 0.93}}}, "ground_state": {"method": "r²SCAN", "program": "dft", "energy_above_hull_meV_per_atom": 23, "magnetic_order": "none"}, "notes_on_the_results": {"notes": ["At La2, a coarser mesh of k-points changes the gradient by 31%.", "At Ag, Si1, Si2 and Si3, a coarser mesh of k-points may change the gradient by up to a quarter, or by 0.04 × 10²¹ V/m² where it is small.", "Where the asymmetry is near 1, Vzz's sign and axis say little.", "The remaining notes are on the crystal's structure and ground state.", "The crystal lies 23 meV per atom above another structure of this formula, one from OQMD in space group Fmmm."]}, "run_times": {"this_property": ["r²SCAN single point with electric field gradients, 2 runs (6 atoms): 12 s (1,728 k-points) and 18 s (3,087 k-points) on 16 vCPUs (AMD EPYC)."]}}